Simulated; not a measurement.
{"material": "amorphous SiO₂/largely crystalline HfO₂ with an oxide layer of 75% In and 25% Ca", "family": "dipole layers between amorphous silica and largely crystalline hafnia", "design": {"dopant": "Ca", "codopant": "In", "share": 75}, "added_cations_1e14_per_cm2": {"Ca": 1.81, "In": 5.44}, "method": "Learned potentials made this structure. NEP89 quenched the two films, and PET-MAD relaxed them, and then, with every mass set to 25 u, melted the middle of the stack at 5000 K, held it at 3200 K for 4.5 ps, cooled it to 1400 K in 9 ps and then to 100 K, and relaxed it. r²SCAN at 500 eV (PAW, Γ point, dipole correction) then relaxed it for up to 12 steps, towards 0.12 eV/Å. Atoms tagged 0 stayed where the potentials put them, and those tagged 2 moved as one body. The undoped stacks' and crystalline oxides' values were calculated beforehand in the DFT code, with the same PAW files. A threshold shift is the vacuum step of a blank, which is the same stack with a layer of HfO₂, less this stack's.", "check_against_measurements": "This method missed its check: for six elements, differences between mean shifts were 0.32 V off, where 0.25 was allowed and predicting no change gives 0.44. That supports a large change's direction, and not its size. The other quantities are unchecked. No measured shift was compared for Ca. No measured shift was compared for In.", "limits": "There is no silicon channel, gate metal or fixed charge, and the layer was put at the interface by hand. The potentials have no explicit long-range electrostatics. PET-MAD's energies favour large dipoles more than r²SCAN's do, so it probably exaggerates differences between layers. The slab's free faces can set its gap. The melt's height is fixed by an assumed volume for each oxide, which the added thickness mostly repeats.", "note": "This is one small glass. Its step scatters from glass to glass by 0.6 to 1.2 V, depending on the layer, so only the mean of many is a prediction. A state's shares are as the DFT code divides it among the atoms, and another division would give other shares.", "zero_of_the_shifts": "The blank only adds HfO₂ to HfO₂, which should shift nothing, yet its vacuum step lies 0.26 ± 0.05 V from that of the stack with no layer, for an unknown cause. So the zero of these shifts is unsure by about that much, and those from the blank were mostly more negative than the measured ones.", "threshold_shift_of_all_cells_V": {"mean": -0.485, "standard_error": 0.079, "cells": 127, "mean_from_the_stack_with_no_layer": -0.219}, "r2SCAN": {"vacuum_step_hafnia_less_silica_eV": -1.064, "slab_gap_eV": 3.018, "highest_filled_state_shares": {"O": 0.96, "Si": 0.01, "Hf": 0.02, "In": 0.0, "Ca": 0.01}, "lowest_empty_state_shares": {"O": 0.56, "Si": 0.04, "Hf": 0.01, "In": 0.37, "Ca": 0.01}, "threshold_shift_V": -0.613, "largest_force_left_eV_per_angstrom": 0.048, "dopants": {"Ca": {"effective_coordination_number": 4.81, "oxygen_bond_angstrom": 2.365, "share_of_its_oxygens_on_Si": 0.3, "share_of_its_oxygens_on_Hf": 0.7}, "In": {"effective_coordination_number": 4.05, "oxygen_bond_angstrom": 2.076, "share_of_its_oxygens_on_Si": 0.53, "share_of_its_oxygens_on_Hf": 0.32}}, "Si_O_Si_bridges": 43, "oxygens_on_one_Si": 10, "O_O_bonds": 0}, "structure_from_the_learned_potentials": {"cell_angstrom": [10.5, 10.5, 29.0], "elements": "O O O O Si O O Si Si Si O O Si O O O O Si Si O O O O O Si Si O Si O O O O O Si Si Si O Si Si Si Si O O O O O O Si O O O O O O O O O O Si Si Si O O Si O O Si O O O Si O O O Hf O O Hf O O O Hf O O Hf O Hf Hf O O O O Hf Hf Hf O O O Hf Hf O O O O O O O Hf Hf Hf Hf O O Hf Hf O O O O Hf O O Hf Hf O Hf O Hf O O O Hf O O O O O O Hf O O O O O O O In Ca In O In In O O O In O In Ca O O O O", "tags": "0100101111100111011011101001101010000000011100100110101000010000011011102121121212222122211211122112222222111111122211111211211212121212222212111111111111111111111", "positions_angstrom": [[6.782, 2.084, 7.49], [8.553, 8.829, 10.921], [2.41, 1.189, 8.288], [6.141, 0.869, 5.251], [2.38, 0.162, 14.884], [6.708, 7.78, 6.519], [5.64, 8.77, 10.173], [0.148, 1.027, 11.371], [9.95, 5.018, 9.744], [4.96, 1.102, 13.252], [2.561, 3.895, 12.216], [4.824, 8.987, 5.372], [7.979, 6.825, 6.937], [3.899, 0.146, 10.376], [4.715, 6.208, 9.82], [0.637, 4.352, 10.612], [10.348, 5.186, 8.172], [2.524, 0.333, 9.661], [8.531, 7.508, 9.919], [9.706, 1.882, 7.893], [1.587, 1.098, 10.71], [8.318, 10.454, 13.489], [9.76, 6.551, 10.328], [5.014, 4.557, 7.688], [5.391, 10.279, 10.748], [10.426, 5.354, 6.557], [1.465, 5.712, 6.105], [0.937, 3.867, 12.14], [2.082, 9.314, 9.339], [2.702, 5.34, 8.383], [8.581, 4.181, 10.037], [10.083, 3.88, 6.0], [0.054, 2.393, 12.275], [9.359, 0.531, 8.727], [7.016, 2.098, 5.878], [4.957, 0.007, 5.979], [5.346, 5.989, 5.429], [6.513, 0.741, 8.347], [1.21, 9.049, 8.011], [5.143, 7.518, 6.039], [9.977, 2.309, 6.346], [7.168, 6.666, 10.392], [10.435, 10.136, 12.212], [7.674, 6.621, 18.166], [9.336, 6.486, 6.062], [7.905, 10.429, 8.366], [5.684, 10.42, 12.327], [2.366, 6.455, 7.256], [0.948, 1.643, 6.012], [4.173, 1.981, 12.151], [6.208, 0.923, 9.916], [7.331, 5.355, 7.126], [8.959, 8.002, 13.418], [8.602, 1.874, 5.538], [3.961, 3.618, 9.968], [1.222, 7.476, 7.801], [6.362, 3.542, 5.477], [3.753, 7.246, 6.902], [2.174, 0.802, 6.692], [5.62, 7.231, 10.695], [5.979, 4.816, 6.407], [10.334, 9.829, 8.286], [5.356, 10.391, 7.576], [4.13, 4.898, 9.004], [1.809, 9.721, 6.663], [1.295, 1.064, 14.161], [4.019, 3.486, 11.613], [3.577, 0.885, 5.871], [9.471, 0.996, 10.265], [5.332, 4.324, 12.021], [9.027, 9.317, 12.478], [8.545, 7.534, 8.257], [7.687, 5.527, 21.923], [9.464, 10.391, 16.101], [2.435, 6.646, 22.22], [2.463, 6.91, 20.085], [2.142, 9.052, 15.034], [9.437, 1.394, 22.221], [9.426, 9.425, 19.768], [7.685, 8.053, 21.731], [3.884, 0.258, 14.158], [4.185, 4.062, 23.32], [4.177, 2.806, 21.736], [5.935, 8.018, 23.682], [2.435, 1.397, 22.221], [6.096, 0.502, 16.303], [5.937, 6.644, 22.214], [4.184, 9.311, 23.317], [2.438, 5.212, 23.749], [0.815, 4.497, 18.041], [2.671, 0.654, 16.384], [0.682, 8.052, 21.733], [7.677, 8.164, 19.555], [2.451, 0.441, 18.33], [4.166, 3.048, 19.628], [5.938, 5.21, 23.743], [0.683, 2.803, 21.738], [4.257, 9.616, 18.009], [5.927, 0.348, 18.394], [5.936, 1.395, 22.219], [9.436, 2.767, 23.691], [2.433, 8.019, 23.689], [5.935, 10.459, 23.746], [2.436, 10.461, 23.747], [4.185, 0.28, 21.927], [7.685, 2.802, 21.735], [6.597, 4.342, 16.8], [9.635, 5.793, 18.133], [7.683, 2.89, 19.66], [0.645, 3.045, 19.558], [4.234, 8.264, 19.585], [0.37, 4.739, 13.337], [9.423, 1.661, 20.075], [0.685, 9.308, 23.318], [7.686, 9.307, 23.316], [9.436, 10.457, 23.748], [9.617, 6.113, 16.132], [2.479, 9.43, 19.804], [5.882, 6.865, 20.029], [9.477, 0.322, 18.276], [9.537, 6.898, 19.975], [7.686, 0.278, 21.929], [2.461, 5.6, 18.54], [5.838, 5.545, 18.184], [9.435, 8.016, 23.686], [0.725, 8.36, 19.619], [2.401, 4.191, 19.98], [7.687, 4.061, 23.316], [5.986, 1.622, 20.106], [9.435, 5.21, 23.745], [4.261, 1.631, 18.263], [0.686, 4.059, 23.322], [2.393, 1.705, 20.036], [5.934, 2.77, 23.687], [7.714, 1.67, 18.053], [0.686, 0.276, 21.928], [0.688, 5.525, 21.929], [2.434, 2.77, 23.693], [9.438, 6.644, 22.216], [4.177, 8.055, 21.733], [6.05, 4.143, 19.624], [4.185, 5.529, 21.928], [4.171, 6.924, 17.973], [7.686, 9.509, 17.934], [7.756, 5.227, 13.348], [4.036, 4.418, 18.073], [9.327, 4.767, 14.633], [0.326, 8.278, 16.004], [7.233, 4.568, 11.456], [0.624, 1.65, 18.136], [7.582, 9.725, 15.578], [6.748, 2.536, 15.86], [5.455, 7.194, 12.277], [5.994, 2.024, 14.029], [5.988, 9.376, 19.837], [7.015, 7.115, 13.599], [0.839, 7.041, 18.025], [9.825, 1.238, 14.432], [4.361, 8.995, 15.852], [9.207, 4.15, 19.3], [6.356, 8.15, 15.208], [0.712, 9.643, 17.975], [8.771, 2.826, 15.172]]}, "structure_after_r2SCAN": {"cell_angstrom": [10.5, 10.5, 29.0], "elements": "O O O O Si O O Si Si Si O O Si O O O O Si Si O O O O O Si Si O Si O O O O O Si Si Si O Si Si Si Si O O O O O O Si O O O O O O O O O O Si Si Si O O Si O O Si O O O Si O O O Hf O O Hf O O O Hf O O Hf O Hf Hf O O O O Hf Hf Hf O O O Hf Hf O O O O O O O Hf Hf Hf Hf O O Hf Hf O O O O Hf O O Hf Hf O Hf O Hf O O O Hf O O O O O O Hf O O O O O O O In Ca In O In In O O O In O In Ca O O O O", "tags": "0100101111100111011011101001101010000000011100100110101000010000011011102121121212222122211211122112222222111111122211111211211212121212222212111111111111111111111", "positions_angstrom": [[6.782, 2.084, 7.49], [8.602, 8.784, 10.876], [2.41, 1.189, 8.288], [6.141, 0.869, 5.251], [2.632, 0.033, 14.698], [6.708, 7.78, 6.519], [5.716, 8.738, 10.101], [0.214, 0.98, 11.331], [9.976, 4.958, 9.736], [5.176, 1.084, 13.144], [2.612, 3.784, 12.195], [4.824, 8.987, 5.372], [7.979, 6.825, 6.937], [3.926, 0.048, 10.398], [4.722, 6.212, 9.798], [0.68, 4.273, 10.566], [10.348, 5.186, 8.172], [2.575, 0.312, 9.65], [8.557, 7.448, 9.908], [9.706, 1.882, 7.893], [1.65, 1.108, 10.681], [8.47, 10.423, 13.407], [9.77, 6.481, 10.332], [5.014, 4.557, 7.688], [5.448, 10.232, 10.702], [10.426, 5.354, 6.557], [1.465, 5.712, 6.105], [0.993, 3.801, 12.094], [2.091, 9.307, 9.328], [2.702, 5.34, 8.383], [8.614, 4.104, 9.988], [10.083, 3.88, 6.0], [0.112, 2.326, 12.262], [9.359, 0.531, 8.727], [7.016, 2.098, 5.878], [4.957, 0.007, 5.979], [5.346, 5.989, 5.429], [6.513, 0.741, 8.347], [1.21, 9.049, 8.011], [5.143, 7.518, 6.039], [9.977, 2.309, 6.346], [7.195, 6.61, 10.386], [10.554, 10.049, 12.111], [8.072, 6.42, 17.99], [9.336, 6.486, 6.062], [7.905, 10.429, 8.366], [5.882, 10.386, 12.237], [2.366, 6.455, 7.256], [0.948, 1.643, 6.012], [4.351, 1.952, 12.056], [6.187, 0.944, 9.894], [7.331, 5.355, 7.126], [9.047, 7.961, 13.357], [8.602, 1.874, 5.538], [3.977, 3.601, 9.939], [1.222, 7.476, 7.801], [6.362, 3.542, 5.477], [3.753, 7.246, 6.902], [2.174, 0.802, 6.692], [5.656, 7.211, 10.669], [5.979, 4.816, 6.407], [10.334, 9.829, 8.286], [5.356, 10.391, 7.576], [4.13, 4.898, 9.004], [1.809, 9.721, 6.663], [1.55, 0.966, 14.008], [4.075, 3.453, 11.578], [3.577, 0.885, 5.871], [9.499, 0.977, 10.266], [5.346, 4.368, 11.968], [9.124, 9.27, 12.404], [8.545, 7.534, 8.257], [8.098, 5.297, 21.693], [9.823, 10.178, 15.918], [2.846, 6.416, 21.99], [2.868, 6.678, 19.854], [2.414, 8.922, 14.776], [9.848, 1.165, 21.991], [9.812, 9.195, 19.556], [8.096, 7.823, 21.501], [4.13, 0.187, 14.005], [4.596, 3.832, 23.09], [4.588, 2.576, 21.506], [6.347, 7.789, 23.452], [2.846, 1.167, 21.991], [6.428, 0.306, 16.098], [6.348, 6.415, 21.984], [4.596, 9.082, 23.088], [2.849, 4.982, 23.519], [1.207, 4.285, 17.816], [2.973, 0.456, 16.206], [1.093, 7.823, 21.503], [8.067, 7.958, 19.345], [2.838, 0.224, 18.147], [4.579, 2.848, 19.397], [6.35, 4.981, 23.513], [1.094, 2.573, 21.508], [4.621, 9.422, 17.812], [6.302, 0.135, 18.194], [6.348, 1.165, 21.989], [9.847, 2.538, 23.461], [2.844, 7.789, 23.459], [6.346, 10.229, 23.516], [2.848, 10.231, 23.517], [4.596, 0.05, 21.697], [8.096, 2.573, 21.505], [7.031, 4.236, 16.532], [10.038, 5.586, 17.945], [8.085, 2.676, 19.442], [1.041, 2.838, 19.331], [4.617, 8.039, 19.365], [0.434, 4.704, 13.262], [9.814, 1.43, 19.845], [1.096, 9.078, 23.088], [8.097, 9.077, 23.086], [9.848, 10.228, 23.518], [9.938, 5.995, 15.977], [2.869, 9.206, 19.607], [6.264, 6.642, 19.803], [9.873, 0.108, 18.082], [9.96, 6.672, 19.759], [8.097, 0.048, 21.699], [2.862, 5.38, 18.297], [6.23, 5.373, 17.952], [9.846, 7.786, 23.456], [1.125, 8.131, 19.401], [2.808, 3.973, 19.734], [8.098, 3.831, 23.086], [6.39, 1.406, 19.879], [9.846, 4.98, 23.515], [4.661, 1.441, 18.029], [1.097, 3.83, 23.092], [2.8, 1.493, 19.814], [6.346, 2.54, 23.457], [8.085, 1.479, 17.818], [1.097, 0.046, 21.698], [1.099, 5.295, 21.699], [2.846, 2.54, 23.463], [9.849, 6.414, 21.986], [4.588, 7.825, 21.503], [6.474, 3.927, 19.352], [4.596, 5.299, 21.698], [4.554, 6.726, 17.741], [8.064, 9.314, 17.733], [7.853, 5.129, 13.251], [4.453, 4.213, 17.847], [9.392, 4.65, 14.565], [0.665, 8.076, 15.794], [7.259, 4.438, 11.406], [1.008, 1.446, 17.926], [7.918, 9.498, 15.434], [7.024, 2.346, 15.736], [5.495, 7.231, 12.253], [6.182, 2.046, 13.898], [6.372, 9.156, 19.622], [7.123, 7.015, 13.468], [1.247, 6.831, 17.793], [10.087, 1.114, 14.338], [4.631, 8.89, 15.633], [9.613, 3.924, 19.088], [6.611, 7.955, 15.169], [1.097, 9.434, 17.78], [9.017, 2.675, 15.057]]}, "run_times": ["melt and quench of 2 cells with the learned potential PET-MAD, 64 runs (163 atoms): 2,152 to 5,158 s each on 4 vCPUs (AMD EPYC, Intel Xeon).", "r²SCAN relaxation, 127 runs (163 atoms): 127 to 1,056 s each on 16 vCPUs (AMD EPYC, Intel Xeon).", "HSE06 single point, 4 runs (163 atoms): 449 to 488 s each on 16 vCPUs (AMD EPYC)."]}